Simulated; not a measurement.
{"formula": "Hf3Ni7P4", "space_group": "C2/m", "property": "band gap", "method": {"name": "HSE06, without phonons or spin–orbit coupling", "program": "dft", "known_error": "In our tests HSE06 closed several narrow gaps, of up to 0.3 eV, and an optical one of 0.75 eV. A zero can also be false where the real crystal has a lower symmetry."}, "structure": {"cell": {"a": 13.902, "b": 3.643, "c": 8.533, "beta": 125.47}, "sites": [["Hf", "2a", 0, 0, 0], ["Hf", "4i", 0.3208, 0, 0.3242], ["Ni", "2c", 0, 0, 0.5], ["Ni", "4i", 0.1669, 0, 0.4267], ["Ni", "4i", 0.3113, 0, 0.9788], ["Ni", "4i", 0.4894, 0, 0.7087], ["P", "4i", 0.1091, 0, 0.8246], ["P", "4i", 0.3403, 0, 0.7415]], "relaxed_in": "r²SCAN", "starting_structure": "a calculated one from the Alexandria database"}, "values": {"band_gap_eV": 0.0}, "ground_state": {"method": "r²SCAN", "program": "dft", "energy_above_hull_meV_per_atom": 0, "band_gap_eV": 0.0, "band_gap_with_spin_orbit_eV": 0.0, "magnetic_order": "none"}, "run_times": {"this_property": ["HSE06 single point with band energies (14 atoms, 108 k-points, bands at 15 k-points): 58 s on 16 vCPUs (AMD EPYC)."]}}